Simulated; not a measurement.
{"defect": "La in place of Al", "place": "2.7 Å from the electrode's outer plane at interface 1", "stack": "amorphous Al₂O₃ between Mo(110) electrodes", "series": ["La in place of the oxide's cation, in a stack of amorphous Al₂O₃ between Mo(110) electrodes, by its depth", "Impurities in place of the oxide's cation at interface 1, in a stack of amorphous Al₂O₃ between Mo(110) electrodes, by the element", "La in place of the oxide's cation at the interface, for amorphous Al₂O₃ between electrodes, by the electrode"], "model": "The clean cell has 245 atoms and an area of 112 Å², with sides of 10.3 and 10.9 Å. It repeats the electrode and the oxide with no vacuum, so it's a shorted capacitor with two interfaces, whose outer planes of metal are 18.4 Å apart. The electrode is 5 atomic planes of bcc Mo(110). It has r²SCAN's lattice. The oxide has its exact formula, with no further oxygen for the electrode. So thin a glass lies partly in layers along the electrodes. The learned potential PET-MAD melted the oxide and cooled it over 19 ps to its bulk's density, with springs that kept the electrode whole and the layers from mixing. r²SCAN took the lowest of 3 such stacks, moved oxygen between its faces and its middle to let out a frozen charge, tried 56 local disturbances on it (none of the last round lowered it by over 0.06 eV), and relaxed its atoms and period. It is one model, and a real interface has many structures. A barrier comes from a straight line through the oxide's inner potentials, extended towards the metal, though in a glass they can bend. ", "method": "Plane-wave PAW DFT, with waves that fade out about a cutoff of 510 eV and end at 561, a shifted 2×2×1 k-mesh and 0.2 eV of Gaussian smearing, extrapolated to none. The meta-GGA r²SCAN relaxed all the atoms. The screened hybrid HSE06, the meta-GGA LAK and the GGA PBEsol are single points on its structures. Each functional's last run had a search for lower electronic states, and a free spin unless a note says otherwise. A hybrid gives the oxide the widest gap of these, and is the least suited to the metal. The learned potential PET-MAD relaxed 25 starts at this site. r²SCAN relaxed 4 of the resulting forms. Before r²SCAN's lowest form was chosen, another learned potential relaxed 64 distortions of the best so far, and r²SCAN relaxed 1 of the new forms that it gave. The lattice is the clean stack's. Every formation energy includes r²SCAN's step to a 4×4×1 mesh, which is −0.05 eV. The oxide's band edges are its bulk's in the same functional, lined up by the potential at its inner atoms. A glass's lie in the tails of its bands. The cell is neutral, so any charge on the defect comes from the electrodes, whose Fermi level sets it. Every value is for this cell's 8.9 × 10¹³ defects per cm², with no correction to a lone defect. Inside the oxide that density favours smaller charges, lowers a positive defect's levels and raises a negative one's. No value has vibrations or temperature.", "known_errors": "Against 10 measured barriers for electrons, in stacks with stoichiometric interfaces, HSE06 was 1.34 eV off on average (42% of their size), mostly too low. That failed our check, as it did no better between like cases than predicting no change. Against 8 measured barriers for electrons, in stacks with oxidised interfaces, HSE06 was 0.80 eV off on average (25% of their size), mostly too low. That failed our check, as it did no better between like cases than predicting no change. A defect's shift of the barrier had the measured sign in 9 of 9 cases in HSE06, as a median over sites, though 7 of those medians were under 0.1 eV. No formation energy or size of a shift was checked. Where this model's barriers differ from a real gate's, a defect inside the oxide can take another charge there, and its energy differs by about its charge times that. In r²SCAN, doubling the cell's area (at one k-point) lowered the formation energies of charged defects inside the oxide by 0.07 to 0.21 eV in HfO₂ (four cases, averaging 3.5% of their mean size) and by 0.4 to 0.5 eV in SiO₂ (three, 23%). It moved two in amorphous Al₂O₃ by −0.1 and +0.7 eV, the second of which had rebuilt the small cell's glass, and two at an interface by up to 0.06 eV. A harder search, from other random starts, agreed within 0.02 eV in 22 of 23 sampled cases, and lowered one O vacancy in a glass by 1.4 eV (23%). Both used only PET-MAD. Further starts from another learned potential lowered 5 of 50 cases by over 0.1 eV, by a median of 0.4 eV (19%) and up to 4.8, and the method says whether this case had those. No search annealed, so a lower form can still be missed, above all in a glass.", "notes": ["In r²SCAN the bonding also changed over 5 Å from the defect (O113–Al186, Al116–O178 and Al81–O178), which is particular to this model, and the bands' shifts include that dipole."], "conventions": "A formation energy exchanges atoms with double hcp La and fcc Al. A solid element has its r²SCAN structure and no spin, and a hybrid's energy for a metal is a doubtful zero. Edges and peaks count from the Fermi level, and the near atoms' places from the defect, with z rising through the oxide from interface 1 to 2. The barrier runs from the Fermi level to the oxide's conduction edge. The bands' shift fades towards a far electrode because the two are shorted. The barrier's shift follows that of the bands back to the nearer interface, and a positive one raises the electrode's effective work function. A peak is one in the density of Kohn–Sham states on the oxide's atoms near the defect, between −5 and +2.8 eV, and isn't a charge transition level. An orbital of both spins that lay wholly on those atoms would count as two states.", "the_site_in_the_clean_stack_in_r²SCAN": [{"atom": "Al180", "bonds_angstrom": ["O 1.72", "O 1.76", "O 1.77", "O 1.79"], "bader_charge": 2.58}], "formation_energy_eV": {"HSE06": -0.29, "LAK": 0.02, "r²SCAN": -0.39, "PBEsol": -0.9}, "electron_barrier_of_the_clean_interface_eV": {"HSE06": 1.88, "LAK": 1.63, "r²SCAN": 1.53, "PBEsol": 1.1}, "agreement_of_the_functionals": {"formation_energy": "within 0.05 eV of zero in some, with a spread of 0.92 eV, or 230% of its mean size", "shift_of_the_barrier": "the same sign in all, with a spread of 0.03 eV, or 20% of its mean size"}, "relaxed_structure": {"r²SCAN": {"bonds_angstrom": {"La246": {"O115": 2.28, "O189": 2.3, "O103": 2.39, "O84": 2.41, "O110": 2.73, "O133": 2.97, "Mo73": 3.12}}, "new_bonds_between_host_atoms_angstrom": {"Mo70–O84": 2.02, "O94–Al141": 2.08, "O103–Al141": 2.03, "O113–Al186": 2.28, "Al116–O178": 1.93, "O126–Al136": 2.0}, "broken_bonds_angstrom": {"Mo73–O84": 3.38, "Al81–O178": 2.7}, "largest_move_of_a_host_atom_angstrom": {"within 5 Å": 1.39, "beyond": 0.65}, "near_atoms_angstrom": {"La246": [0.0, 0.0, 0.0], "O115": [-1.92, 0.47, 1.14], "O189": [0.48, 0.65, 2.15], "O103": [1.19, -1.9, 0.85], "O84": [-0.93, 1.66, -1.47], "O110": [-1.33, -2.35, -0.36], "O133": [2.6, 1.42, -0.16], "Mo73": [1.03, -0.71, -2.86], "Al153": [-1.22, 1.01, 2.75], "Mo74": [-1.75, 0.12, -2.74], "Al199": [2.36, -2.25, -0.46], "Al125": [-0.08, -3.28, 0.58], "O169": [-3.23, -0.28, -1.25], "Al143": [2.02, 0.21, 2.83], "Mo69": [0.61, 1.97, -2.85], "Al238": [-3.53, -0.07, 0.69], "Mo78": [-1.36, -2.61, -2.6]}}}, "other_minima_without_the_electronic_search": {"r²SCAN": [{"eV_higher": 0.13, "bonded_to": "five O"}, {"eV_higher": 0.5, "bonded_to": "six O"}, {"eV_higher": 1.22, "bonded_to": "six O"}]}, "electrons": {"HSE06": {"oxide_edges_nearest_the_defect_in_the_clean_stack_eV": {"valence": -3.57, "conduction": 1.87}, "those_edges_as_the_layer_of_defects_shifts_them_eV": {"valence": -3.37, "conduction": 2.06}, "peaks_that_it_adds_in_that_gap": "none found", "bader_electrons_gained_by_the_electrode": -0.09, "bader_charges": {"La246": 2.06, "O115": -1.61, "O189": -1.62, "O103": -1.68, "O84": -1.23, "O110": -1.61, "O133": -1.67}, "their_changes_from_the_clean_stack": {"O115": 0.11, "O189": 0.1, "O103": 0.05, "O84": 0.22, "O110": -0.01, "O133": -0.03}, "spin_on_the_near_atoms_muB": 0.0, "shift_of_the_oxide's_bands_eV_by_distance_from_that_interface": {"4 Å": 0.19, "7 Å": 0.09, "10 Å": 0.08, "12 Å": 0.07, "15 Å": 0.04}}, "LAK": {"oxide_edges_nearest_the_defect_in_the_clean_stack_eV": {"valence": -2.86, "conduction": 1.62}, "those_edges_as_the_layer_of_defects_shifts_them_eV": {"valence": -2.69, "conduction": 1.8}, "peaks_that_it_adds_in_that_gap": "none found", "bader_charges": {"La246": 2.04, "O115": -1.61, "O189": -1.62, "O103": -1.68, "O84": -1.24, "O110": -1.61, "O133": -1.67}, "their_changes_from_the_clean_stack": {"O115": 0.12, "O189": 0.11, "O103": 0.06, "O84": 0.23, "O110": 0.0, "O133": -0.02}, "spin_on_the_near_atoms_muB": 0.0, "shift_of_the_oxide's_bands_eV_by_distance_from_that_interface": {"7 Å": 0.06, "10 Å": 0.06, "12 Å": 0.06, "15 Å": 0.04}}, "r²SCAN": {"oxide_edges_nearest_the_defect_in_the_clean_stack_eV": {"valence": -2.85, "conduction": 1.52}, "those_edges_as_the_layer_of_defects_shifts_them_eV": {"valence": -2.67, "conduction": 1.71}, "peaks_that_it_adds_in_that_gap": "none found", "bader_electrons_gained_by_the_electrode": -0.1, "bader_charges": {"La246": 2.01, "O115": -1.6, "O189": -1.61, "O103": -1.67, "O84": -1.21, "O110": -1.6, "O133": -1.67}, "their_changes_from_the_clean_stack": {"O115": 0.12, "O189": 0.11, "O103": 0.06, "O84": 0.23, "O110": -0.01, "O133": -0.02}, "spin_on_the_near_atoms_muB": 0.0, "shift_of_the_oxide's_bands_eV_by_distance_from_that_interface": {"4 Å": 0.18, "7 Å": 0.08, "10 Å": 0.07, "12 Å": 0.07, "15 Å": 0.04}}, "PBEsol": {"oxide_edges_nearest_the_defect_in_the_clean_stack_eV": {"valence": -2.52, "conduction": 1.09}, "those_edges_as_the_layer_of_defects_shifts_them_eV": {"valence": -2.35, "conduction": 1.26}, "peaks_that_it_adds_in_that_gap": "none found", "bader_electrons_gained_by_the_electrode": -0.03, "bader_charges": {"La246": 1.92, "O115": -1.56, "O189": -1.57, "O103": -1.63, "O84": -1.15, "O110": -1.56, "O133": -1.62}, "their_changes_from_the_clean_stack": {"O115": 0.12, "O189": 0.12, "O103": 0.06, "O84": 0.23, "O110": 0.0, "O133": -0.03}, "spin_on_the_near_atoms_muB": 0.0, "shift_of_the_oxide's_bands_eV_by_distance_from_that_interface": {"7 Å": 0.08, "10 Å": 0.07, "12 Å": 0.07, "15 Å": 0.04}}}, "run_times": ["search of the defect's forms with the learned potential PET-MAD (245 atoms): 464 s on 16 vCPUs (Intel Xeon).", "relaxation with r²SCAN, 7 runs (245 atoms): 64 to 1,501 s each on 16 vCPUs (AMD EPYC, Intel Xeon).", "single point with r²SCAN, 4 runs (245 atoms): 315 to 1,310 s each on 16 vCPUs (AMD EPYC, AMD EPYC 9755, Intel Xeon 6975P-C).", "relaxations with a learned potential, and not DFT (245 atoms): 15 s on one shared H100.", "single point with HSE06 (245 atoms): 140 s on one H200.", "run in the DFT code that needed a larger machine (245 atoms): 10,102 s on 32 vCPUs (AMD EPYC 9755).", "single point with HSE06 (245 atoms): 217 s on one H100.", "single point with LAK, 2 runs (245 atoms): 856 to 2,428 s each on 16 vCPUs (AMD EPYC).", "single point with PBEsol, 2 runs (245 atoms): 399 to 902 s each on 16 vCPUs (AMD EPYC, Intel Xeon 6975P-C)."]}